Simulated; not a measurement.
{"formula": "PaZrBr5", "space_group": "P2_1/m", "property": "electric field gradients and quadrupole couplings", "method": {"name": "r²SCAN+rVV10", "program": "dft", "known_error": "In our tests on 74 crystals, none a known magnet or with a U, 83 quadrupole couplings lay typically 10% from the measured ones, but small ones can be far off, and in four salts with nearly degenerate d orbitals Fe's Mössbauer splittings were mostly 1.6 to 3 times too large."}, "notes": ["The gradients are for atoms at rest. Vzz is the tensor's principal value of largest size. A coupling is the size of eQVzz/h, for the isotope's tabulated quadrupole moment Q (Stone, IAEA, INDC(NDS)-0833, 2021). A site's number counts its element's sites in the structure's order.", "Spin–orbit coupling is left out, which can move the gradients at and beside Pa. In our tests it moved some heavy elements' by next to nothing, and Bi's in Bi₂Se₃ by over half.", "The gradients are those of the magnetic state, whose order, uneven filling of the orbitals or slight distortion can give a site a gradient or an asymmetry that the structure's symmetry forbids. Where it makes a site's atoms differ, the largest is given. An NQR line leaves out the hyperfine field of that order, which would split it.", "The remaining notes are on the crystal's structure and ground state.", "Few compounds of Pa have been made, so a missing competing phase is likelier than usual.", "A partly filled 5f shell has several states in r²SCAN, and a calculation can end in one that is up to 0.1 eV per atom above the lowest, with another gap and another ranking of the magnetic orders. In our tests, r²SCAN's volumes for metals with moments on uranium, plutonium or americium ran from 6% too small to 15% too large.", "The ground state's moments on protactinium are the spins alone, without the orbital moments that spin–orbit coupling brings. The real moments on protactinium, and their order, may be quite different, and in many such metals they vanish.", "DFT can miss strong correlation in the 5f bands of protactinium, so the real states at the Fermi level may be quite different.", "Without a U, r²SCAN+rVV10 can turn an insulating oxide or halide with moments into a metal.", "r²SCAN+rVV10 can give a metal moments that are too large, or that the real one lacks, and can choose the wrong order."], "caution": "Some of these results are doubtful; see the notes after them.", "values": {"sites": {"Pa": {"Vzz_1e21_V_per_m2": null}, "Zr": {"Vzz_1e21_V_per_m2": 8.69, "asymmetry": 0.57, "isotope": "91Zr", "quadrupole_coupling_size_MHz": 37.0, "highest_NQR_line_MHz": 10.5}, "Br1": {"Vzz_1e21_V_per_m2": 3.79, "asymmetry": 0.29, "Vzz_axis": "at 51° to its shortest bond (to Pa)", "isotope": "79Br", "quadrupole_coupling_size_MHz": 28.3, "highest_NQR_line_MHz": 14.3}, "Br2": {"Vzz_1e21_V_per_m2": -15.4, "asymmetry": 0.06, "Vzz_axis": "at 83° to its shortest bond (to Zr)", "isotope": "79Br", "quadrupole_coupling_size_MHz": 115, "highest_NQR_line_MHz": 57.6}, "Br3": {"Vzz_1e21_V_per_m2": -16.7, "asymmetry": 0.01, "Vzz_axis": "along c", "isotope": "79Br", "quadrupole_coupling_size_MHz": 124, "highest_NQR_line_MHz": 62.2}, "Br4": {"Vzz_1e21_V_per_m2": -6.26, "asymmetry": 0.63, "Vzz_axis": "along b", "isotope": "79Br", "quadrupole_coupling_size_MHz": 46.7, "highest_NQR_line_MHz": 24.9}, "Br5": {"Vzz_1e21_V_per_m2": -6.68, "asymmetry": 0.96, "Vzz_axis": "along b", "isotope": "79Br", "quadrupole_coupling_size_MHz": 49.9, "highest_NQR_line_MHz": 28.5}}}, "structure": {"cell": {"a": 8.243, "b": 3.595, "c": 13.447, "beta": 88.81}, "sites": [["Pa", "2e", 0.0762, 0.25, 0.1218], ["Zr", "2e", 0.6614, 0.25, 0.6782], ["Br", "2e", 0.2034, 0.25, 0.9147], ["Br", "2e", 0.2602, 0.25, 0.4667], ["Br", "2e", 0.5846, 0.25, 0.3], ["Br", "2e", 0.6419, 0.25, 0.8813], ["Br", "2e", 0.9873, 0.25, 0.705]], "relaxed_in": "r²SCAN+rVV10", "starting_structure": "a calculated one from the Alexandria database"}, "ground_state": {"method": "r²SCAN+rVV10", "program": "dft", "energy_above_hull_meV_per_atom": 89, "magnetic_order": "ferromagnetic", "kind_of_order_is_decided_in_this_method": false}, "notes_on_the_results": {"notes": ["In 10²¹ V/m², Vzz comes out as +4.58 (asymmetry 0.21) at Pa. That isn't given as a value, since the f shell may be partly filled, and this calculation can't be relied on for which of its orbitals are filled.", "By Löwdin's projections, Br2's p orbital along the axis of Vzz holds 1.89 electrons, and the two across it 1.73 each on average; Br3's p orbital along the axis of Vzz holds 1.89 electrons, and the two across it 1.73 each on average; Br5's p orbital along the axis of Vzz holds 1.75 electrons, and the two across it 1.71 each on average. These counts move charge from anions to cations, so they compare only between sites with like neighbours, and to about 0.03 electron. In our tests an imbalance of under 0.2 electron followed the gradient poorly.", "At Zr, a coarser mesh of k-points may change the gradient by up to a quarter, or by 0.04 × 10²¹ V/m² where it is small.", "Where the asymmetry is near 1, Vzz's sign and axis say little.", "The remaining notes are on the crystal's structure and ground state.", "The magnetic order is undecided, since the lowest states are too close to rank with confidence.", "Spin–orbit coupling takes the ground state's density of states at the Fermi level from 0.08 to 0.14 per eV per atom."]}, "run_times": {"this_property": ["r²SCAN+rVV10 single point with electric field gradients, 2 runs (14 atoms, spin-polarised): 2.8 min (216 k-points) and 4.0 min (480 k-points) on 16 vCPUs.", "r²SCAN+rVV10 single point (14 atoms, 224 k-points, spin-polarised): 3.0 min on 16 vCPUs (Intel Xeon).", "Together these used 2.6 vCPU-hours."]}}